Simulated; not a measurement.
{"formula": "Mn9Fe4O24", "space_group": "Cm", "property": "refractive index and optical absorption", "method": {"name": "r²SCAN+U by independent particles, moved to HSE06's gap, without excitons, local fields, phonons or spin–orbit coupling", "program": "dft", "known_error": "We have no test on magnets, and in our tests on 54 other crystals with direct gaps over 1.2 eV, it missed the refractive index measured below the gap by 3% on average."}, "notes": ["In a magnet one shift for all transitions is crude, and those within an ion's own shell, which colour many such crystals, are missing.", "The onsets share the error of HSE06's gap. In our tests on 44 magnetic insulators of 3d metals, HSE06 missed the measured gap, mostly an edge of absorption, by 0.7 eV on average, and was usually too wide.", "The remaining notes are on the crystal's structure and ground state.", "In our tests on oxides, the gap in r²SCAN with a U missed measured ones by 0.5 eV on average, and was about as often too wide as too narrow.", "r²SCAN+U can choose the wrong magnetic order, or give one to a crystal that really has none."], "values": {"refractive_index_at_long_wavelengths": 2.41, "electronic_permittivity": 5.83, "refractive_index_at_589_nm": 2.59, "refractive_index_at_589_nm_by_polarisation": {"at 24° from a": 2.57, "along b": 2.59, "at 11° from c": 2.62}, "birefringence_at_long_wavelengths": 0.038, "birefringence_at_589_nm": 0.054, "abbe_number": null, "onset_of_direct_absorption_at_1_per_μm_eV": 2.76, "onset_above_band_gap_eV": 0.39, "onset_of_direct_absorption_at_10_per_μm_eV": 3.4, "direct_absorption_at_589_nm_per_μm": 0, "efficiency_of_an_ideal_solar_cell_0.5_μm_thick_by_direct_absorption_percent": 7.8}, "structure": {"cell": {"a": 25.131, "b": 5.799, "c": 5.784, "beta": 102.94}, "sites": [["Mn", "2a", 0, 0, 0], ["Mn", "2a", 0.0004, 0, 0.499], ["Mn", "2a", 0.3325, 0, 0.8289], ["Mn", "2a", 0.6623, 0, 0.6606], ["Mn", "2a", 0.6628, 0, 0.1566], ["Mn", "4b", 0.0819, 0.2494, 0.3289], ["Mn", "4b", 0.4194, 0.2484, 0.6693], ["Fe", "2a", 0.3372, 0, 0.307], ["Fe", "2a", 0.7909, 0, 0.5388], ["Fe", "4b", 0.2477, 0.2376, 0.9923], ["O", "2a", 0.0776, 0, 0.1081], ["O", "2a", 0.0778, 0, 0.542], ["O", "2a", 0.2559, 0, 0.2296], ["O", "2a", 0.2573, 0, 0.7584], ["O", "2a", 0.412, 0, 0.8736], ["O", "2a", 0.417, 0, 0.4571], ["O", "2a", 0.5856, 0, 0.5505], ["O", "2a", 0.5861, 0, 0.1151], ["O", "2a", 0.743, 0, 0.7443], ["O", "2a", 0.7447, 0, 0.2322], ["O", "2a", 0.9234, 0, 0.4563], ["O", "2a", 0.9231, 0, 0.8905], ["O", "4b", 0.0043, 0.2166, 0.2539], ["O", "4b", 0.1587, 0.2829, 0.4045], ["O", "4b", 0.1669, 0.29, 0.9125], ["O", "4b", 0.3309, 0.2243, 0.0483], ["O", "4b", 0.3391, 0.2391, 0.5821], ["O", "4b", 0.4961, 0.2822, 0.7466]], "relaxed_in": "r²SCAN+U (U = 1.7 eV on Mn and 2.5 eV on Fe)", "starting_structure": "a calculated one from the Alexandria database"}, "ground_state": {"method": "r²SCAN+U", "program": "dft", "energy_above_hull_meV_per_atom": 99, "magnetic_order": "ferrimagnetic"}, "notes_on_the_results": {"notes": ["Every transition is moved up by 0.92 eV, which makes the least direct gap 2.37 eV, as in HSE06. That is also its band gap.", "The transition across r²SCAN+U's least direct gap, at Γ, is weak: its Kane energy 2|p|²/m is 0.03 eV, as a mean over polarisations. The first transition at that point whose mean Kane energy is 1 eV or more lies 1.80 eV higher.", "Direct absorption that is under 1 per μm, but can still matter in a thick piece, begins at the least direct gap of 2.37 eV.", "Some polarisation reaches 1 per μm at 2.72 eV, and at 2.81 eV all of them do, a spread of 0.09 eV. The first polarisation lies nearly perpendicular to the ab plane and the last along b, 90° apart.", "Up to 9 eV, the mean ε₂, smoothed by 0.1 eV, has peaks of 8.5 at 5.1 eV and 6.7 at 6.7 eV.", "The mean index rises by 0.1751 from 656 to 486 nm, for an Abbe number of 9.1, which doesn't count, since the crystal absorbs at or near those wavelengths.", "Sunlight (AM1.5G) offers 7.9 mA/cm² above the band gap of 2.37 eV, of which a film 500 nm thick on a mirror, with no reflection at its front, absorbs 4.1. With only the radiative loss of a perfect absorber with that gap, a film's efficiency would be 7.8%."]}, "run_times": {"this_property": ["HSE06 single point with band energies (37 atoms, 20 k-points, bands at 4 k-points, spin-polarised): 3.9 min on 16 vCPUs (Intel Xeon).", "r²SCAN+U single point with independent-particle optics (37 atoms, 100 k-points, 50-point k-mesh for the optics, 341 bands, k·p interpolation between the k-points, spin-polarised): 4.6 min on 16 vCPUs (Intel Xeon).", "r²SCAN+U single point with independent-particle optics (37 atoms, 100 k-points, 1 k-point for the optics, 111 empty bands, spin-polarised): 5.5 min on 16 vCPUs (Intel Xeon).", "Together these used 3.8 vCPU-hours."]}}